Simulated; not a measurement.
{"formula": "Ba3WO5Cl2", "space_group": "Cmcm", "property": "phonon spectrum", "method": {"name": "harmonic phonons by finite displacements in r²SCAN", "program": "Our DFT code for the forces and phonopy 4.13 for the interpolation, with our own scripts for the force constants and sums", "known_error": "In our tests of r²SCAN, 11 of 136 crystals with a measured structure had an imaginary mode, and in 7 crystals whose lowest mode was at 20i to 73i cm⁻¹, VASP's lay within 9 cm⁻¹ of it."}, "notes": ["The force constants are from frozen waves at 6 distinct wavevectors, on a superlattice that is at least 11 Å across.", "The LO–TO splitting is from Born charges and ε∞ found by perturbation theory in our DFT code with r²SCAN.", "The optical frequencies at Γ are without the shift of the longitudinal modes.", "The zone's boundary is listed only where a wave doubles the cell.", "The dispersion's lines are in the reciprocal axes of the conventional cell, and run from Γ up to the wave that doubles the primitive cell. A point with * is interpolated, which is least sure for the lowest branches, and can make a real mode imaginary. At ζ = 0 the longitudinal modes have their shift for that direction.", "A negative frequency is an imaginary one.", "Wavevectors q are in the reciprocal axes of the conventional cell. After ≡ comes the shortest equivalent one.", "The values leave out spin–orbit coupling.", "The remaining notes are on the crystal's structure and ground state.", "In a wide-gap oxide of Ti, V, Nb, Ta, Mo or W, the gap in r²SCAN is typically 0 to 15% below the measured edge of absorption, by our tests."], "caution": "Some of these results are doubtful; see the notes after them.", "structure": {"cell": {"a": 5.816, "b": 13.822, "c": 11.526}, "sites": [["Ba", "4c", 0, 0.0933, 0.25], ["Ba", "8f", 0, 0.3478, 0.0428], ["W", "4c", 0, 0.7563, 0.25], ["O", "4c", 0, 0.8825, 0.25], ["O", "16h", 0.2229, 0.2792, 0.637], ["Cl", "4a", 0, 0, 0], ["Cl", "4c", 0, 0.5065, 0.25]], "relaxed_in": "r²SCAN", "starting_structure": "a calculated one from the Materials Project"}, "values": {"has_imaginary_modes": true, "most_imaginary_frequency_cm-1": -21, "most_imaginary_at": "q = (1/2, 1/2, 0)", "highest_frequency_cm-1": 943, "optical_frequencies_at_gamma_cm-1": [29, 34, 35, 47, 48, 55, 60, 60, 84, 84, 86, 92, 92, 97, 102, 103, 105, 109, 117, 120, 121, 122, 126, 132, 135, 136, 140, 145, 150, 180, 180, 181, 193, 197, 199, 212, 216, 217, 224, 224, 240, 337, 340, 344, 354, 361, 364, 380, 392, 396, 421, 506, 518, 558, 564, 573, 582, 597, 680, 758, 759, 925, 927], "highest_longitudinal_frequency_at_gamma_cm-1": 943, "frequencies_at_zone_boundary_cm-1": {"q = (1/2, 1/2, 0)": [-21, 30, 40, 49, 50, 53, 54, 58, 58, 64, 71, 76, 82, 84, 85, 93, 95, 102, 103, 106, 109, 112, 118, 121, 123, 124, 132, 136, 138, 148, 152, 153, 173, 180, 182, 187, 206, 209, 214, 217, 240, 240, 258, 259, 348, 349, 355, 358, 364, 371, 399, 399, 420, 422, 491, 493, 572, 573, 614, 615, 630, 635, 753, 756, 927, 928], "q = (1, 0, 0) ≡ (0, 1, 0)": [10, 28, 32, 35, 45, 46, 49, 59, 61, 66, 68, 69, 80, 86, 94, 94, 94, 95, 99, 100, 105, 112, 115, 117, 119, 120, 132, 140, 140, 141, 155, 172, 181, 182, 185, 197, 203, 204, 212, 215, 217, 224, 224, 240, 338, 340, 344, 356, 361, 364, 385, 399, 415, 415, 506, 515, 558, 564, 573, 582, 597, 663, 762, 766, 936, 941], "q = (0, 0, 1/2)": [24, 24, 25, 25, 31, 31, 55, 55, 59, 59, 70, 70, 83, 83, 92, 92, 96, 96, 100, 100, 119, 119, 122, 122, 122, 122, 136, 136, 137, 137, 159, 159, 180, 180, 184, 184, 197, 197, 223, 223, 225, 225, 230, 230, 338, 338, 353, 353, 363, 363, 388, 388, 433, 433, 512, 512, 560, 560, 578, 578, 676, 676, 758, 758, 926, 926], "q = (1/2, 1/2, 1/2)": [27, 27, 39, 39, 49, 49, 54, 54, 68, 68, 78, 78, 84, 84, 86, 86, 94, 94, 106, 106, 109, 109, 119, 119, 120, 120, 138, 138, 145, 145, 151, 151, 175, 175, 186, 186, 208, 208, 214, 214, 240, 240, 267, 267, 345, 345, 353, 353, 366, 366, 399, 399, 423, 423, 492, 492, 574, 574, 606, 606, 638, 638, 754, 754, 927, 927], "q = (1, 0, 1/2) ≡ (0, 1, 1/2)": [28, 28, 39, 39, 41, 41, 55, 55, 69, 69, 69, 69, 86, 86, 92, 92, 96, 96, 99, 99, 100, 100, 109, 109, 127, 127, 129, 129, 144, 144, 161, 161, 181, 181, 187, 187, 203, 203, 220, 220, 223, 223, 230, 230, 339, 339, 354, 354, 362, 362, 380, 380, 433, 433, 507, 507, 560, 560, 578, 578, 636, 636, 764, 764, 938, 938]}, "dispersion_cm-1": {"(ζ, 0, 0)": {"ζ = 0": [0, 0, 0, 34, 35, 47, 48, 55, 58, 60, 62, 84, 84, 86, 92, 92, 97, 102, 103, 105, 109, 117, 120, 121, 126, 132, 132, 135, 136, 140, 145, 150, 180, 180, 181, 193, 197, 212, 216, 217, 218, 224, 224, 240, 337, 340, 344, 354, 364, 380, 392, 396, 414, 421, 506, 517, 558, 573, 582, 597, 650, 680, 758, 759, 925, 927], "ζ = 1/2*": [-13, 34, 41, 46, 48, 51, 53, 54, 64, 65, 66, 75, 82, 86, 86, 93, 96, 97, 102, 106, 112, 113, 120, 121, 124, 125, 130, 136, 137, 148, 151, 154, 173, 180, 181, 186, 206, 208, 215, 217, 240, 240, 258, 259, 347, 349, 356, 358, 365, 370, 398, 399, 420, 422, 491, 492, 572, 573, 612, 616, 626, 639, 753, 756, 926, 929], "ζ = 1": [10, 28, 32, 35, 45, 46, 49, 59, 61, 66, 68, 69, 80, 86, 94, 94, 94, 95, 99, 100, 105, 112, 115, 117, 119, 120, 132, 140, 140, 141, 155, 172, 181, 182, 185, 197, 203, 204, 212, 215, 217, 224, 224, 240, 338, 340, 344, 356, 361, 364, 385, 399, 415, 415, 506, 515, 558, 564, 573, 582, 597, 663, 762, 766, 936, 941]}, "(0, ζ, 0)": {"ζ = 0": [0, 0, 0, 29, 34, 35, 47, 48, 55, 60, 60, 84, 84, 92, 92, 95, 97, 102, 103, 105, 113, 117, 121, 122, 126, 130, 133, 135, 136, 140, 145, 173, 180, 180, 181, 197, 199, 204, 212, 216, 217, 224, 224, 240, 337, 340, 344, 354, 361, 364, 380, 392, 421, 423, 506, 518, 558, 564, 573, 582, 597, 680, 759, 769, 927, 943], "ζ = 1/2*": [11, 13, 26, 37, 38, 40, 49, 54, 55, 60, 61, 80, 81, 85, 92, 94, 98, 100, 105, 110, 110, 113, 113, 118, 122, 122, 132, 138, 141, 142, 149, 173, 181, 181, 182, 200, 200, 202, 212, 215, 217, 223, 225, 240, 337, 340, 344, 355, 361, 364, 382, 395, 418, 420, 506, 516, 558, 564, 573, 582, 597, 671, 760, 768, 931, 942], "ζ = 1": [10, 28, 32, 35, 45, 46, 49, 59, 61, 66, 68, 69, 80, 86, 94, 94, 94, 95, 99, 100, 105, 112, 115, 117, 119, 120, 132, 140, 140, 141, 155, 172, 181, 182, 185, 197, 203, 204, 212, 215, 217, 224, 224, 240, 338, 340, 344, 356, 361, 364, 385, 399, 415, 415, 506, 515, 558, 564, 573, 582, 597, 663, 762, 766, 936, 941]}, "(0, 0, ζ)": {"ζ = 0": [0, 0, 0, 29, 34, 35, 47, 48, 60, 60, 60, 84, 85, 86, 92, 93, 97, 102, 103, 106, 109, 117, 120, 121, 122, 126, 132, 135, 140, 145, 150, 159, 180, 180, 181, 193, 197, 199, 212, 217, 224, 224, 233, 240, 337, 340, 344, 361, 364, 366, 380, 396, 421, 444, 506, 517, 558, 564, 573, 582, 673, 680, 758, 759, 925, 927], "ζ = 1/4*": [10, 14, 30, 31, 32, 33, 40, 54, 59, 60, 64, 84, 85, 87, 88, 93, 96, 96, 100, 107, 113, 118, 122, 122, 122, 124, 132, 136, 139, 142, 154, 160, 180, 181, 181, 189, 196, 198, 217, 220, 224, 224, 231, 237, 337, 339, 346, 361, 362, 364, 383, 393, 425, 441, 508, 516, 559, 562, 575, 581, 674, 679, 758, 759, 925, 927], "ζ = 1/2": [24, 24, 25, 25, 31, 31, 55, 55, 59, 59, 70, 70, 83, 83, 92, 92, 96, 96, 100, 100, 119, 119, 122, 122, 122, 122, 136, 136, 137, 137, 159, 159, 180, 180, 184, 184, 197, 197, 223, 223, 225, 225, 230, 230, 338, 338, 353, 353, 363, 363, 388, 388, 433, 433, 512, 512, 560, 560, 578, 578, 676, 676, 758, 758, 926, 926]}}, "density_of_states": {"bin_width_cm-1": 50, "percent_of_modes": [9, 18, 19, 8, 11, 1, 4, 8, 4, 2, 2, 5, 3, 1, 0, 3, 0, 0, 3], "percent_imaginary": 0.1}, "mean_frequency_cm-1": null, "zero_point_energy_meV_per_atom": null, "vibrational_entropy_J_per_K_mol_atoms": null, "isochoric_heat_capacity_J_per_K_mol_atoms": null}, "ground_state": {"method": "r²SCAN", "program": "our DFT code", "energy_above_hull_meV_per_atom": 0, "magnetic_order": "none"}, "notes_on_the_results": {"notes": ["There are imaginary modes at 1 of the 6 wavevectors that were calculated. The lowest calculated mode is 21i cm⁻¹ at q = (1/2, 1/2, 0). It has 60% of its kinetic energy on Cl and 27% on Ba. Cl moves furthest. So the crystal would probably distort at 0 K, unless zero-point motion prevents it. Heat can make such a structure stable, which harmonic phonons can't show.", "The sums over the modes don't count as values, since they need every mode to be real. With every imaginary mode, which is 0.2% of all, taken as a real one of the same size, the sums over the zone give a mean frequency of 260 cm⁻¹, a zero-point energy of 48.4 meV per atom, and at 298 K an entropy of 31.2 and a heat capacity of 21.0 J/(K·mol of atoms). The lowest gap in the spectrum runs from 267 to 337 cm⁻¹."]}, "run_times": {"this_property": ["Our DFT code, r²SCAN single point, 23 runs (22 atoms, 24 k-points): 22 to 28 s each on 4 vCPUs (AMD EPYC), summing to 9.9 min.", "Our DFT code, r²SCAN single point, 68 runs (44 atoms, 12 k-points): 13 to 25 s each on 16 vCPUs, summing to 19 min.", "Our DFT code, r²SCAN DFPT permittivity and Born charges with their ground state (22 atoms, 24 k-points, further k-points of its own for the field's response): 18 s on 16 vCPUs (AMD EPYC).", "phonopy, phonon spectrum and thermal properties from given force constants (22 atoms): 4 s on 4 vCPUs (AMD EPYC).", "phonopy, phonon density of states from given force constants (22 atoms): 2 s on 4 vCPUs (AMD EPYC).", "phonopy, phonon dispersion from given force constants (22 atoms): 2 s on 4 vCPUs (AMD EPYC).", "Together these used 5.8 vCPU-hours."]}}